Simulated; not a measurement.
{"formula": "Ti4Pd5Al", "space_group": "Pmmm", "property": "Bader charges", "method": {"name": "r²SCAN, with Bader's analysis of the density", "program": "our DFT code", "known_error": "In our tests on over 100 crystals, our DFT code's and VASP's mean charges of an element differed by 0.01 e in the median, and by about 0.3 e at most, in perchlorates, where our DFT code's match a calculation with all the electrons."}, "notes": ["A Bader charge is not an oxidation state: in a salt it's usually smaller, and in an alloy it also counts how the atoms share the space.", "Our own script averages the atoms' charges, and gives any maximum of the density on a bond between two like atoms of a non-metal or metalloid to those atoms.", "Electrons between the atoms, as in an electride, count as an atom's unless the density has a maximum there.", "The remaining notes are on the crystal's structure and ground state.", "r²SCAN can give a metal moments that are too large, or that the real one lacks, and can choose the wrong order."], "structure": {"cell": {"a": 2.848, "b": 3.793, "c": 14.119}, "sites": [["Ti", "2q", 0, 0, 0.101], ["Ti", "2q", 0, 0, 0.2976], ["Pd", "1f", 0.5, 0.5, 0], ["Pd", "2t", 0.5, 0.5, 0.2011], ["Pd", "2t", 0.5, 0.5, 0.4025], ["Al", "1c", 0, 0, 0.5]], "relaxed_in": "r²SCAN", "starting_structure": "a calculated one from the Alexandria database"}, "values": {"mean_charges_e": {"Ti": 1.27, "Pd": -1.27, "Al": 1.27}, "mean_basin_volumes_Å3": {"Ti": 10.7, "Pd": 20.1, "Al": 9.5}}, "ground_state": {"method": "r²SCAN", "program": "our DFT code", "energy_above_hull_meV_per_atom": 43, "magnetic_order": "antiferromagnetic"}, "notes_on_the_results": {"notes": ["The remaining notes are on the crystal's structure and ground state.", "The crystal's relaxation began in space group P4/mmm with 10 atoms in the primitive cell, and didn't keep that symmetry."]}, "run_times": {"this_property": ["Our DFT code, r²SCAN single point with Bader charges (20 atoms, 288 k-points, spin-polarised): 60 s on 16 vCPUs (AMD EPYC)."]}}